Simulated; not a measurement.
{"film": "organosilicate glass (SiCOH) with one methyl group to each Si", "gas": "HF", "bond": "Si–O", "reaction": "Si–O + HF → Si–F + H–O", "method": "Plane-wave PAW DFT in VASP 6.6.1, at Γ, in fixed periodic cells with one molecule and no spin. The learned potential PET-MAD, with D3(BJ), proposed paths from each bond's roomiest sides, chose the bonds that DFT repeats, and chose the optimiser's steps. r²SCAN+rVV10 converged every minimum and saddle on its own forces at 400 eV, and relaxed down both sides of each saddle. Vibrations, and the energies that an outcome or a doubt quotes, are also at those settings. The other energies are single points at those structures, at 600 eV and with harder PAW datasets for most non-metals, in r²SCAN+rVV10, r²SCAN, rev-vdW-DF2 and PBE0-D3(BJ), of which the last three may prefer other structures. The top and the products were also tried as a triplet and with opposed spins, in r²SCAN+rVV10.", "cells": "The film is modelled by 5 periodic cells, with no surface, which were chosen from 12 for a low energy and a wide gap. Each was built from chosen groups, with no dangling bond, by Wooten, Winer and Weaire's bond switching on our own rough springs, at a chosen 1.3 g/cm³, so its chemistry is assumed, and a deposited film has more defects. The learned potential PET-MAD-S 1.6 then relaxed each, with or without a brief anneal, and kept whichever of 70 or more local disturbances lowered it, and r²SCAN+rVV10 relaxed it to zero stress. This record uses 3 of them, with their atoms relaxed again in VASP.", "atoms_in_a_cell": {"Si": 22, "C": 22, "O": 33, "H": 66}, "check_against_measurements": "These reactions missed our check against the literature, which is thin, and covers only H₂O and H₂ at Si–O, Ge–O, Si–Si and Si–N. With zero-point energies, r²SCAN+rVV10's lowest energies of reaction were 0.5 to 1.6 eV under four measured enthalpies, in silica, a sodium silicate and amorphous silicon, with one sign right. That mean error of 1.1 eV, or 530% of their size, misses both our first mark of 35% and the looser 0.3 eV that replaced it. Looking afterwards, we found each measured value between our lowest and typical ones, so these quickly made cells' most strained bonds are probably weaker than those that such measurements see. Only two of three measured orders were right, as H₂ came out harder to free from silicon than from its nitride. Two barriers met their mark of 25% on average, which says little: H₂'s release from silicon was 36% too high, and SiO₂'s typical barrier for H₂O matched a value that a model only extrapolates from the growth of cracks.", "known_errors": "In 14 such reactions of small molecules, all four functionals put the top too low against CCSD(T), by 0.16 to 0.23 eV on average (12 to 18%). So their agreement doesn't bound the error, and a rate may be 10³ to 10⁴ times too high at 25 °C, though tunnelling would raise the true one. Their energies of reaction were 0.03 to 0.05 eV off (4 to 8%). At 26 bonds in films, none of them a sulphide or selenide, our second DFT code agreed in r²SCAN+rVV10 to about 0.01 eV (1 to 2%). So did a 2×2×2 mesh, but for In₂O₃ and silicon's Si–Si, where it was 0.05 to 0.08 eV higher (3 to 13%). The search can miss the molecule's lowest pose near a bond, which leaves a barrier too low. The rest is by the learned potential. In a cell twice as wide, tops moved by 0.05 eV on average (3%) and products by 0.08 eV (13%), mostly down. The choice of random bonds leaves a typical value unsure by about 0.2 eV (11% of a top, and 27% of an energy of reaction), and a lowest value depends on these cells' few most strained bonds. In eight cases of silicon's compounds with no metal, a search with twice the effort moved no lowest or median top or energy of reaction by over 0.07 eV (7% of their mean size).", "definitions": "The molecule H–Y splits across one of the film's bonds M–X, to give M–Y and X–H. Here M is Si, X is O, and Y is the molecule's F. Energies over the free gas include the strain of making room in a cell of fixed volume, which a surface would spare, and which can outweigh the bonds' own energies in a dense film or for a large molecule. The molecule reacts alone, inside the film. A second molecule, a surface, a charge or a radical can lower the barrier greatly. Other reactions, as where H goes to an atom that isn't bonded to M, weren't searched, and may be easier or end lower. These products too may lie lower once they have moved further apart. The top is the path's highest saddle, and the barrier counts from the lowest minimum found before it, which is usually the intact molecule near the bond or bound to M. Its way through the film to that minimum isn't included, and may be the slower step. The potential also proposed other forms of the molecule and of the products near the path's two ends, and the ways between those and the path weren't followed. The energy of reaction is that of the products' lowest form found. Where the film relaxed lower once the gas was taken away, energies count from that. Rates are for one bond, by harmonic transition-state theory, with no tunnelling or back reaction. Only the molecule, M, X and X's own H vibrate, none more softly than 60 cm⁻¹. A prefactor goes with the barrier as given, and so holds the zero-point term. The rate at 1 bar is the rate once there times the chance that a molecule is there, in equilibrium with an ideal gas, and free energies have each gas at 1 bar. The film needn't last at these temperatures.", "search": "The cells have 198 such bonds. The potential searched 24 at random, and 24 more whose tops or products were their cell's lowest in a quicker look at the rest. At the random ones it found a saddle at 24. Those counts aren't DFT's.", "summary_eV": {"the lowest top over the free gas": {"r²SCAN+rVV10": 0.56, "r²SCAN": 0.68, "rev-vdW-DF2": 0.55, "PBE0-D3(BJ)": 0.7, "note": "The path's stretches weren't all joined by saddles' own descents, so it may have a further hump."}, "the barrier at the bond with the lowest top": {"r²SCAN+rVV10": 1.11, "r²SCAN": 1.12, "rev-vdW-DF2": 1.08, "PBE0-D3(BJ)": 1.18, "note": "The path's stretches weren't all joined by saddles' own descents, so it may have a further hump."}, "the lowest energy of reaction": {"r²SCAN+rVV10": -0.82, "r²SCAN": -0.72, "rev-vdW-DF2": -0.78, "PBE0-D3(BJ)": -0.71}, "a typical top over the free gas": {"r²SCAN+rVV10": 0.86, "r²SCAN": 0.99, "rev-vdW-DF2": 0.86, "PBE0-D3(BJ)": 1.01, "note": "It's over 3 bonds. A doubt at one of them: The path's stretches weren't all joined by saddles' own descents, so it may have a further hump."}, "a typical barrier": {"r²SCAN+rVV10": 1.27, "r²SCAN": 1.27, "rev-vdW-DF2": 1.2, "PBE0-D3(BJ)": 1.31, "note": "It's over 3 bonds. A doubt at one of them: The path's stretches weren't all joined by saddles' own descents, so it may have a further hump."}, "a typical energy of reaction": {"r²SCAN+rVV10": -0.43, "r²SCAN": -0.3, "rev-vdW-DF2": -0.31, "PBE0-D3(BJ)": -0.29, "note": "It's over 3 bonds."}}, "methods_agree_on": {"the sign of the lowest energy of reaction": true, "the sign of a typical energy of reaction": true, "the order of the bonds' tops": true, "the order of their energies of reaction": true}, "bonds": [{"cell": 1, "atoms_M_and_X": [20, 66], "chosen_for": "a low top", "outcome": "The path has 2 saddles.", "over_the_free_gas_and_the_bare_film_eV": {"before the top": {"r²SCAN+rVV10": -0.51, "r²SCAN": -0.38, "rev-vdW-DF2": -0.46, "PBE0-D3(BJ)": -0.43}, "top": {"r²SCAN+rVV10": 0.58, "r²SCAN": 0.7, "rev-vdW-DF2": 0.56, "PBE0-D3(BJ)": 0.73}, "products": {"r²SCAN+rVV10": -0.3, "r²SCAN": -0.17, "rev-vdW-DF2": -0.2, "PBE0-D3(BJ)": -0.18}}, "barrier_eV": {"r²SCAN+rVV10": 1.08, "r²SCAN": 1.09, "rev-vdW-DF2": 1.02, "PBE0-D3(BJ)": 1.15}, "r²SCAN+rVV10": {"zero-point_energies_to_add_eV": {"before the top": 0.07, "top": 0.03, "products": 0.09}, "top's_imaginary_wavenumber_with_the_rest_of_the_film_held_per_cm": 162, "each_step's_start,_saddle_and_end_over_the_path's_start,_at_the_search's_settings,_eV": [[0.0, 1.02, 0.94], [0.94, 0.98, 0.22]], "bare_film": {"M's_neighbours_Å": "O 1.64, O 1.65, C 1.85, C 1.86", "X's_neighbours_Å": "Si 1.63, Si 1.64", "angles_at_X_from_M_degrees": [137], "distances_Å": {"M–X": 1.64}, "Bader_charges": {"M": 3.04, "X": -1.64}, "gap_at_Γ_eV": {"r²SCAN+rVV10": 5.91, "PBE0-D3(BJ)": 7.65}}, "before the top": {"distances_Å": {"M–X": 1.67, "M–Y": 3.44, "Y–H": 0.97, "X–H": 1.58}, "Bader_charges": {"M": 3.03, "X": -1.63, "Y": -0.82, "H": 0.76}, "Y's_neighbours_Å": "H 0.97", "gap_at_Γ_eV": {"r²SCAN+rVV10": 6.14, "PBE0-D3(BJ)": 7.92}}, "top": {"distances_Å": {"M–X": 1.8, "M–Y": 2.0, "Y–H": 1.41, "X–H": 1.04}, "Bader_charges": {"M": 3.02, "X": -1.57, "Y": -0.83, "H": 0.7}, "gap_at_Γ_eV": {"r²SCAN+rVV10": 5.78, "PBE0-D3(BJ)": 7.56}}, "products": {"distances_Å": {"M–X": 3.31, "M–Y": 1.63, "Y–H": 1.79, "X–H": 0.97}, "Bader_charges": {"M": 3.03, "X": -1.49, "Y": -0.86, "H": 0.67}, "Y's_neighbours_Å": "Si 1.63", "gap_at_Γ_eV": {"r²SCAN+rVV10": 6.11, "PBE0-D3(BJ)": 7.92}}, "atoms_about_M_at_the_top_Å": "Si(M) 0.00 0.00 0.00; O -0.11 -1.64 0.42; O(X) 1.50 0.15 0.99; C 0.16 -0.07 -1.85; C -1.52 0.70 0.82; F(Y) 0.73 1.85 -0.18; H(H) 1.58 1.15 0.70; H -0.49 0.68 -2.29; H -2.41 0.25 0.36; H -1.54 0.41 1.88; H 1.18 0.18 -2.17; H -0.09 -1.05 -2.26; H -1.59 1.78 0.74; Si 2.26 -0.60 2.30; H 2.95 -1.25 -1.03; H 0.32 1.82 3.14; O 1.14 -0.77 3.46; H 1.02 3.01 2.04; C 2.97 -2.18 1.76; H 2.43 3.00 -1.67; H -0.91 4.19 -0.62; O 3.40 0.45 2.72", "rates": {"25 °C": {"log10_prefactor_per_s": 12.7, "log10_rate_once_there_per_s": -5.6, "log10_rate_at_1_bar_per_s": -5.7, "its_range_over_the_methods": [-7.3, -4.7], "free_energy_of_reaction_eV": 0.2}, "400 °C": {"log10_prefactor_per_s": 12.3, "log10_rate_once_there_per_s": 4.2, "log10_rate_at_1_bar_per_s": 0.9, "its_range_over_the_methods": [-0.3, 1.0], "free_energy_of_reaction_eV": 0.75}, "900 °C": {"log10_prefactor_per_s": 12.2, "log10_rate_once_there_per_s": 7.5, "log10_rate_at_1_bar_per_s": 2.9, "its_range_over_the_methods": [2.2, 2.9], "free_energy_of_reaction_eV": 1.44}}}}, {"cell": 2, "atoms_M_and_X": [19, 49], "chosen_for": "being typical", "outcome": "The path has one saddle. The barrier counts from another minimum of the molecule's, which lies 0.17 eV under the path's start.", "over_the_free_gas_and_the_bare_film_eV": {"before the top": {"r²SCAN+rVV10": -0.43, "r²SCAN": -0.29, "rev-vdW-DF2": -0.32, "PBE0-D3(BJ)": -0.31}, "top": {"r²SCAN+rVV10": 0.86, "r²SCAN": 0.98, "rev-vdW-DF2": 0.85, "PBE0-D3(BJ)": 0.99}, "products": {"r²SCAN+rVV10": -0.35, "r²SCAN": -0.23, "rev-vdW-DF2": -0.2, "PBE0-D3(BJ)": -0.21}}, "barrier_eV": {"r²SCAN+rVV10": 1.29, "r²SCAN": 1.27, "rev-vdW-DF2": 1.18, "PBE0-D3(BJ)": 1.3}, "r²SCAN+rVV10": {"zero-point_energies_to_add_eV": {"before the top": 0.08, "top": 0.03, "products": 0.1}, "top's_imaginary_wavenumber_with_the_rest_of_the_film_held_per_cm": 93, "bare_film": {"M's_neighbours_Å": "O 1.63, O 1.63, O 1.63, C 1.84", "X's_neighbours_Å": "Si 1.63, Si 1.63", "angles_at_X_from_M_degrees": [148], "distances_Å": {"M–X": 1.63}, "Bader_charges": {"M": 3.15, "X": -1.65}, "gap_at_Γ_eV": {"r²SCAN+rVV10": 5.89, "PBE0-D3(BJ)": 7.66}}, "before the top": {"distances_Å": {"M–X": 1.63, "M–Y": 2.95, "Y–H": 0.96, "X–H": 3.19}, "Bader_charges": {"M": 3.15, "X": -1.65, "Y": -0.8, "H": 0.76}, "Y's_neighbours_Å": "H 0.96", "gap_at_Γ_eV": {"r²SCAN+rVV10": 5.91, "PBE0-D3(BJ)": 7.68}}, "top": {"distances_Å": {"M–X": 1.82, "M–Y": 1.95, "Y–H": 1.36, "X–H": 1.06}, "Bader_charges": {"M": 3.14, "X": -1.56, "Y": -0.82, "H": 0.69}, "gap_at_Γ_eV": {"r²SCAN+rVV10": 5.89, "PBE0-D3(BJ)": 7.69}}, "products": {"distances_Å": {"M–X": 3.01, "M–Y": 1.6, "Y–H": 3.0, "X–H": 0.97}, "Bader_charges": {"M": 3.16, "X": -1.44, "Y": -0.86, "H": 0.62}, "Y's_neighbours_Å": "Si 1.60", "gap_at_Γ_eV": {"r²SCAN+rVV10": 5.89, "PBE0-D3(BJ)": 7.68}}, "atoms_about_M_at_the_top_Å": "Si(M) 0.00 0.00 0.00; O -0.69 -0.66 -1.33; O 1.45 -0.81 0.07; O(X) 0.83 1.59 -0.28; C -0.74 -0.42 1.64; F(Y) -1.36 1.40 -0.14; H(H) -0.15 2.00 -0.33; H -1.71 -0.90 1.44; H -0.95 0.47 2.23; H -0.11 -1.10 2.21; Si 2.10 2.70 -0.10; O 3.13 2.14 1.01; H -3.48 0.57 -1.80; H -2.48 3.04 1.51; O 2.85 2.88 -1.51; H 0.31 4.38 -0.13; C 1.22 4.21 0.45; H 0.94 4.11 1.50", "rates": {"25 °C": {"log10_prefactor_per_s": 12.9, "log10_rate_once_there_per_s": -8.8, "log10_rate_at_1_bar_per_s": -9.5, "its_range_over_the_methods": [-11.6, -9.3], "free_energy_of_reaction_eV": 0.15}, "400 °C": {"log10_prefactor_per_s": 12.4, "log10_rate_once_there_per_s": 2.8, "log10_rate_at_1_bar_per_s": -1.3, "its_range_over_the_methods": [-2.2, -1.2], "free_energy_of_reaction_eV": 0.7}, "900 °C": {"log10_prefactor_per_s": 12.3, "log10_rate_once_there_per_s": 6.8, "log10_rate_at_1_bar_per_s": 1.6, "its_range_over_the_methods": [1.1, 1.6], "free_energy_of_reaction_eV": 1.41}}}, "doubts": ["Some of these results are doubtful; see the notes after them."], "notes_on_the_results": {"doubts": ["The path's stretches weren't all joined by saddles' own descents, so it may have a further hump."]}}, {"cell": 2, "atoms_M_and_X": [22, 72], "chosen_for": "low products", "outcome": "The path has one saddle.", "over_the_free_gas_and_the_bare_film_eV": {"before the top": {"r²SCAN+rVV10": -0.27, "r²SCAN": -0.12, "rev-vdW-DF2": -0.09, "PBE0-D3(BJ)": -0.13}, "top": {"r²SCAN+rVV10": 0.65, "r²SCAN": 0.8, "rev-vdW-DF2": 0.69, "PBE0-D3(BJ)": 0.83}, "products": {"r²SCAN+rVV10": -0.82, "r²SCAN": -0.72, "rev-vdW-DF2": -0.78, "PBE0-D3(BJ)": -0.71}}, "barrier_eV": {"r²SCAN+rVV10": 0.92, "r²SCAN": 0.91, "rev-vdW-DF2": 0.78, "PBE0-D3(BJ)": 0.96}, "r²SCAN+rVV10": {"zero-point_energies_to_add_eV": {"before the top": 0.08, "top": 0.03, "products": 0.09}, "top's_imaginary_wavenumber_with_the_rest_of_the_film_held_per_cm": 193, "bare_film": {"M's_neighbours_Å": "O 1.62, O 1.63, O 1.63, C 1.84", "X's_neighbours_Å": "Si 1.63, Si 1.64", "angles_at_X_from_M_degrees": [135], "distances_Å": {"M–X": 1.63}, "Bader_charges": {"M": 3.15, "X": -1.64}, "gap_at_Γ_eV": {"r²SCAN+rVV10": 5.89, "PBE0-D3(BJ)": 7.66}}, "before the top": {"distances_Å": {"M–X": 1.66, "M–Y": 3.22, "Y–H": 0.97, "X–H": 1.53}, "Bader_charges": {"M": 3.14, "X": -1.62, "Y": -0.81, "H": 0.74}, "Y's_neighbours_Å": "H 0.97", "gap_at_Γ_eV": {"r²SCAN+rVV10": 5.88, "PBE0-D3(BJ)": 7.64}}, "top": {"distances_Å": {"M–X": 1.79, "M–Y": 2.01, "Y–H": 1.37, "X–H": 1.05}, "Bader_charges": {"M": 3.13, "X": -1.56, "Y": -0.83, "H": 0.69}, "gap_at_Γ_eV": {"r²SCAN+rVV10": 5.88, "PBE0-D3(BJ)": 7.64}}, "products": {"distances_Å": {"M–X": 3.72, "M–Y": 1.6, "Y–H": 3.08, "X–H": 0.97}, "Bader_charges": {"M": 3.15, "X": -1.47, "Y": -0.86, "H": 0.65}, "Y's_neighbours_Å": "Si 1.60", "gap_at_Γ_eV": {"r²SCAN+rVV10": 5.84, "PBE0-D3(BJ)": 7.63}}, "atoms_about_M_at_the_top_Å": "Si(M) 0.00 0.00 0.00; O -1.22 -1.05 -0.16; O -0.78 1.45 0.24; O(X) 0.56 -0.09 1.70; C 1.01 0.44 -1.49; F(Y) 1.27 -1.54 0.22; H(H) 1.12 -0.95 1.45; H 0.35 0.95 -2.20; H 1.80 1.15 -1.23; H 1.47 -0.44 -1.94; Si -1.34 -2.67 -0.39; Si 0.99 0.99 2.93; C 2.11 2.21 2.14; H 0.31 -3.64 1.14; O -0.37 1.61 3.52; H 2.52 -2.72 1.90; O 1.72 0.04 4.03", "rates": {"25 °C": {"log10_prefactor_per_s": 12.9, "log10_rate_once_there_per_s": -2.7, "log10_rate_at_1_bar_per_s": -5.9, "its_range_over_the_methods": [-8.9, -5.9], "free_energy_of_reaction_eV": -0.32}, "400 °C": {"log10_prefactor_per_s": 12.5, "log10_rate_once_there_per_s": 5.6, "log10_rate_at_1_bar_per_s": 0.3, "its_range_over_the_methods": [-1.0, 0.3], "free_energy_of_reaction_eV": 0.23}, "900 °C": {"log10_prefactor_per_s": 12.3, "log10_rate_once_there_per_s": 8.4, "log10_rate_at_1_bar_per_s": 2.5, "its_range_over_the_methods": [1.8, 2.5], "free_energy_of_reaction_eV": 0.92}}}}, {"cell": 3, "atoms_M_and_X": [18, 56], "chosen_for": "being typical", "outcome": "The path has one saddle. The barrier counts from another minimum of the molecule's, which lies 0.15 eV under the path's start.", "over_the_free_gas_and_the_bare_film_eV": {"before the top": {"r²SCAN+rVV10": -0.52, "r²SCAN": -0.4, "rev-vdW-DF2": -0.46, "PBE0-D3(BJ)": -0.44}, "top": {"r²SCAN+rVV10": 0.84, "r²SCAN": 0.97, "rev-vdW-DF2": 0.86, "PBE0-D3(BJ)": 1.0}, "products": {"r²SCAN+rVV10": -0.53, "r²SCAN": -0.41, "rev-vdW-DF2": -0.42, "PBE0-D3(BJ)": -0.43}}, "barrier_eV": {"r²SCAN+rVV10": 1.36, "r²SCAN": 1.37, "rev-vdW-DF2": 1.31, "PBE0-D3(BJ)": 1.44}, "r²SCAN+rVV10": {"zero-point_energies_to_add_eV": {"before the top": 0.07, "top": 0.03, "products": 0.1}, "top's_imaginary_wavenumber_with_the_rest_of_the_film_held_per_cm": 190, "bare_film": {"M's_neighbours_Å": "O 1.62, O 1.63, O 1.63, C 1.84", "X's_neighbours_Å": "Si 1.62, Si 1.62", "angles_at_X_from_M_degrees": [150], "distances_Å": {"M–X": 1.62}, "Bader_charges": {"M": 3.16, "X": -1.65}, "gap_at_Γ_eV": {"r²SCAN+rVV10": 5.89, "PBE0-D3(BJ)": 7.6}}, "before the top": {"distances_Å": {"M–X": 1.62, "M–Y": 3.27, "Y–H": 0.97, "X–H": 2.9}, "Bader_charges": {"M": 3.16, "X": -1.65, "Y": -0.8, "H": 0.75}, "Y's_neighbours_Å": "H 0.97", "gap_at_Γ_eV": {"r²SCAN+rVV10": 5.95, "PBE0-D3(BJ)": 7.67}}, "top": {"distances_Å": {"M–X": 1.8, "M–Y": 1.95, "Y–H": 1.38, "X–H": 1.06}, "Bader_charges": {"M": 3.15, "X": -1.56, "Y": -0.83, "H": 0.69}, "gap_at_Γ_eV": {"r²SCAN+rVV10": 5.93, "PBE0-D3(BJ)": 7.66}}, "products": {"distances_Å": {"M–X": 3.35, "M–Y": 1.6, "Y–H": 2.99, "X–H": 0.97}, "Bader_charges": {"M": 3.16, "X": -1.49, "Y": -0.86, "H": 0.67}, "Y's_neighbours_Å": "Si 1.60", "gap_at_Γ_eV": {"r²SCAN+rVV10": 5.83, "PBE0-D3(BJ)": 7.55}}, "atoms_about_M_at_the_top_Å": "Si(M) 0.00 0.00 0.00; O 1.06 1.00 0.74; O 0.18 0.49 -1.59; O(X) -1.64 0.73 0.10; C 0.25 -1.82 -0.19; F(Y) -0.75 -0.41 1.75; H(H) -1.67 0.39 1.10; H -0.71 -2.25 -0.51; H 0.98 -2.04 -0.97; H 0.52 -2.31 0.75; Si 0.91 2.55 1.23; Si -3.06 1.03 -0.74; O -0.41 2.67 2.18; O -2.78 0.78 -2.30; H 0.84 -0.65 3.85; H -3.94 -1.15 -0.05; C -4.27 -0.12 0.02; O -3.42 2.58 -0.47; H -4.35 0.13 1.08; H -1.61 -2.93 3.08; H -2.20 0.18 4.26", "rates": {"25 °C": {"log10_prefactor_per_s": 12.8, "log10_rate_once_there_per_s": -10.2, "log10_rate_at_1_bar_per_s": -10.3, "its_range_over_the_methods": [-11.9, -9.7], "free_energy_of_reaction_eV": -0.02}, "400 °C": {"log10_prefactor_per_s": 12.4, "log10_rate_once_there_per_s": 2.2, "log10_rate_at_1_bar_per_s": -1.1, "its_range_over_the_methods": [-2.3, -1.1], "free_energy_of_reaction_eV": 0.54}, "900 °C": {"log10_prefactor_per_s": 12.2, "log10_rate_once_there_per_s": 6.4, "log10_rate_at_1_bar_per_s": 1.7, "its_range_over_the_methods": [1.0, 1.7], "free_energy_of_reaction_eV": 1.25}}}}, {"cell": 3, "atoms_M_and_X": [18, 61], "chosen_for": "a low top", "outcome": "The path has 2 saddles.", "over_the_free_gas_and_the_bare_film_eV": {"before the top": {"r²SCAN+rVV10": -0.55, "r²SCAN": -0.44, "rev-vdW-DF2": -0.53, "PBE0-D3(BJ)": -0.49}, "top": {"r²SCAN+rVV10": 0.56, "r²SCAN": 0.68, "rev-vdW-DF2": 0.55, "PBE0-D3(BJ)": 0.7}, "products": {"r²SCAN+rVV10": -0.31, "r²SCAN": -0.18, "rev-vdW-DF2": -0.19, "PBE0-D3(BJ)": -0.2}}, "barrier_eV": {"r²SCAN+rVV10": 1.11, "r²SCAN": 1.12, "rev-vdW-DF2": 1.08, "PBE0-D3(BJ)": 1.18}, "r²SCAN+rVV10": {"zero-point_energies_to_add_eV": {"before the top": 0.07, "top": 0.02, "products": 0.09}, "top's_imaginary_wavenumber_with_the_rest_of_the_film_held_per_cm": 251, "each_step's_start,_saddle_and_end_over_the_path's_start,_at_the_search's_settings,_eV": [[0.0, 1.04, 0.83], [0.83, 0.84, 0.25]], "bare_film": {"M's_neighbours_Å": "O 1.62, O 1.63, O 1.63, C 1.84", "X's_neighbours_Å": "Si 1.63, Si 1.63", "angles_at_X_from_M_degrees": [132], "distances_Å": {"M–X": 1.63}, "Bader_charges": {"M": 3.16, "X": -1.64}, "gap_at_Γ_eV": {"r²SCAN+rVV10": 5.89, "PBE0-D3(BJ)": 7.6}}, "before the top": {"distances_Å": {"M–X": 1.66, "M–Y": 3.44, "Y–H": 0.96, "X–H": 1.66}, "Bader_charges": {"M": 3.15, "X": -1.63, "Y": -0.8, "H": 0.76}, "Y's_neighbours_Å": "H 0.96", "gap_at_Γ_eV": {"r²SCAN+rVV10": 5.89, "PBE0-D3(BJ)": 7.6}}, "top": {"distances_Å": {"M–X": 1.77, "M–Y": 2.01, "Y–H": 1.35, "X–H": 1.06}, "Bader_charges": {"M": 3.15, "X": -1.57, "Y": -0.82, "H": 0.69}, "gap_at_Γ_eV": {"r²SCAN+rVV10": 5.93, "PBE0-D3(BJ)": 7.67}}, "products": {"distances_Å": {"M–X": 3.63, "M–Y": 1.62, "Y–H": 1.87, "X–H": 0.97}, "Bader_charges": {"M": 3.16, "X": -1.46, "Y": -0.86, "H": 0.65}, "Y's_neighbours_Å": "Si 1.62", "gap_at_Γ_eV": {"r²SCAN+rVV10": 5.92, "PBE0-D3(BJ)": 7.64}}, "atoms_about_M_at_the_top_Å": "Si(M) 0.00 0.00 0.00; O 0.30 -0.10 -1.59; O -1.35 0.99 0.04; O(X) 0.91 1.21 0.91; C -0.55 -1.53 0.87; F(Y) 1.88 -0.63 0.29; H(H) 1.77 0.58 0.88; H -0.34 -1.45 1.94; H -0.01 -2.41 0.51; H -1.62 -1.70 0.76; Si 0.70 2.77 1.51; H 2.47 -2.64 0.96; O -0.55 2.72 2.53; H 2.08 -2.54 -1.88; C 0.41 3.94 0.13; O 2.09 2.98 2.31; H 4.07 0.77 1.90", "rates": {"25 °C": {"log10_prefactor_per_s": 12.7, "log10_rate_once_there_per_s": -6.1, "log10_rate_at_1_bar_per_s": -6.1, "its_range_over_the_methods": [-7.3, -5.5], "free_energy_of_reaction_eV": 0.19}, "400 °C": {"log10_prefactor_per_s": 12.2, "log10_rate_once_there_per_s": 3.9, "log10_rate_at_1_bar_per_s": 1.1, "its_range_over_the_methods": [0.1, 1.2], "free_energy_of_reaction_eV": 0.74}, "900 °C": {"log10_prefactor_per_s": 12.0, "log10_rate_once_there_per_s": 7.2, "log10_rate_at_1_bar_per_s": 3.0, "its_range_over_the_methods": [2.5, 3.1], "free_energy_of_reaction_eV": 1.43}}}, "doubts": ["Some of these results are doubtful; see the notes after them."], "notes_on_the_results": {"doubts": ["The path's stretches weren't all joined by saddles' own descents, so it may have a further hump."]}}, {"cell": 3, "atoms_M_and_X": [19, 58], "chosen_for": "being typical", "outcome": "The path has one saddle. The barrier counts from another minimum of the molecule's, which lies 0.07 eV under the path's start.", "over_the_free_gas_and_the_bare_film_eV": {"before the top": {"r²SCAN+rVV10": -0.29, "r²SCAN": -0.16, "rev-vdW-DF2": -0.24, "PBE0-D3(BJ)": -0.17}, "top": {"r²SCAN+rVV10": 0.87, "r²SCAN": 1.02, "rev-vdW-DF2": 0.88, "PBE0-D3(BJ)": 1.03}, "products": {"r²SCAN+rVV10": -0.4, "r²SCAN": -0.26, "rev-vdW-DF2": -0.31, "PBE0-D3(BJ)": -0.24}}, "barrier_eV": {"r²SCAN+rVV10": 1.16, "r²SCAN": 1.17, "rev-vdW-DF2": 1.12, "PBE0-D3(BJ)": 1.2}, "r²SCAN+rVV10": {"zero-point_energies_to_add_eV": {"before the top": 0.07, "top": 0.02, "products": 0.09}, "top's_imaginary_wavenumber_with_the_rest_of_the_film_held_per_cm": 270, "bare_film": {"M's_neighbours_Å": "O 1.62, O 1.63, O 1.63, C 1.84", "X's_neighbours_Å": "Si 1.63, Si 1.63", "angles_at_X_from_M_degrees": [133], "distances_Å": {"M–X": 1.63}, "Bader_charges": {"M": 3.15, "X": -1.64}, "gap_at_Γ_eV": {"r²SCAN+rVV10": 5.89, "PBE0-D3(BJ)": 7.6}}, "before the top": {"distances_Å": {"M–X": 1.65, "M–Y": 3.37, "Y–H": 0.95, "X–H": 1.69}, "Bader_charges": {"M": 3.14, "X": -1.63, "Y": -0.8, "H": 0.76}, "Y's_neighbours_Å": "H 0.95", "gap_at_Γ_eV": {"r²SCAN+rVV10": 5.93, "PBE0-D3(BJ)": 7.67}}, "top": {"distances_Å": {"M–X": 1.79, "M–Y": 2.01, "Y–H": 1.32, "X–H": 1.08}, "Bader_charges": {"M": 3.14, "X": -1.57, "Y": -0.82, "H": 0.69}, "gap_at_Γ_eV": {"r²SCAN+rVV10": 5.93, "PBE0-D3(BJ)": 7.65}}, "products": {"distances_Å": {"M–X": 3.26, "M–Y": 1.6, "Y–H": 2.97, "X–H": 0.97}, "Bader_charges": {"M": 3.16, "X": -1.45, "Y": -0.86, "H": 0.64}, "Y's_neighbours_Å": "Si 1.60", "gap_at_Γ_eV": {"r²SCAN+rVV10": 5.88, "PBE0-D3(BJ)": 7.59}}, "atoms_about_M_at_the_top_Å": "Si(M) 0.00 0.00 0.00; O 0.17 1.54 -0.48; O 0.17 0.09 1.64; O(X) -1.77 -0.25 0.15; C 1.33 -1.22 -0.42; F(Y) -0.77 -0.56 -1.77; H(H) -1.76 -0.49 -0.91; H 0.94 -2.24 -0.32; H 1.66 -1.09 -1.46; H 2.18 -1.12 0.26; Si -2.83 -0.96 1.25; O -1.22 2.12 -2.64; O -2.41 -2.51 1.27; C -2.74 -0.23 2.92; H -0.18 -0.63 -4.12; H -3.71 0.23 -2.00; H -2.74 -0.59 -3.23; H -1.52 -2.85 -2.89; O -4.30 -0.78 0.58; C -3.41 0.26 -3.06", "rates": {"25 °C": {"log10_prefactor_per_s": 12.9, "log10_rate_once_there_per_s": -6.6, "log10_rate_at_1_bar_per_s": -9.3, "its_range_over_the_methods": [-12.0, -9.3], "free_energy_of_reaction_eV": 0.1}, "400 °C": {"log10_prefactor_per_s": 12.3, "log10_rate_once_there_per_s": 3.7, "log10_rate_at_1_bar_per_s": -1.2, "its_range_over_the_methods": [-2.4, -1.2], "free_energy_of_reaction_eV": 0.64}, "900 °C": {"log10_prefactor_per_s": 12.1, "log10_rate_once_there_per_s": 7.2, "log10_rate_at_1_bar_per_s": 1.7, "its_range_over_the_methods": [1.0, 1.7], "free_energy_of_reaction_eV": 1.33}}}}], "run_times": ["r²SCAN+rVV10 relaxation of the film alone, in VASP, 3 runs (143 atoms): 249 to 513 s each on 16 vCPUs (Intel Xeon).", "a search for the reaction's paths with the learned potential PET-MAD and D3(BJ), 3 runs (145 atoms): 3,509 to 8,020 s each on 8 vCPUs (AMD EPYC, Intel Xeon).", "r²SCAN+rVV10 search for the saddle and its two sides, in VASP, with the learned potential PET-MAD choosing the steps, 6 runs (145 atoms): 1,845 to 3,621 s each on 16 vCPUs (AMD EPYC, Intel Xeon).", "r²SCAN+rVV10 relaxation of the products, in VASP, with the learned potential PET-MAD choosing the steps, 6 runs (145 atoms): 200 to 406 s each on 16 vCPUs (AMD EPYC, Intel Xeon).", "single points in r²SCAN+rVV10, then rev-vdW-DF2, then r²SCAN, then PBE0-D3(BJ), in VASP, 22 runs (2 to 145 atoms): 238 to 1,883 s each on 16 vCPUs (AMD EPYC, Intel Xeon).", "r²SCAN+rVV10 vibrations of the reacting atoms, by finite differences, in VASP, 24 runs (143 to 145 atoms): 480 to 2,152 s each on 16 vCPUs (AMD EPYC, Intel Xeon).", "r²SCAN+rVV10 single points with no spin, opposed spins and as a triplet, in VASP, 12 runs (145 atoms): 504 to 1,241 s each on 16 vCPUs (AMD EPYC, Intel Xeon).", "r²SCAN+rVV10 relaxation of the film once the gas is taken out, in VASP, with the learned potential PET-MAD choosing the steps, 6 runs (143 atoms): 269 to 486 s each on 16 vCPUs (AMD EPYC).", "r²SCAN+rVV10 relaxation and vibrations of the free gas, in VASP (2 atoms): 341 s on 16 vCPUs (Intel Xeon)."]}